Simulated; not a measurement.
{"guest": "F", "face": "Ir(211)", "about": "F on the face and between the atoms under it. That bears on whether it gathers at the face of a growing film of Ir, or is buried in it. The face was cut from the crystal with a = 3.86 Å. It has (111) terraces three atoms wide, between (100) steps.", "coverage": "1 F atom in the cell, or 1.4 on each nm²", "method": "Plane-wave PAW DFT in VASP 6.6.1, with its usual datasets at 450 eV. rev-vdW-DF2 made the structures, from the proposals of the learned potential PET-MAD. RPBE, BEEF-vdW and r²SCAN+rVV10 are single points on those, with all lengths scaled to each one's own lattice. The face is an ideal one, in a small cell with no other defect, and energies are electronic unless they say otherwise. The slab is Ir56, 10.1 Å thick with its lowest 16 atoms held, in a cell of 0.73 nm² by 23.7 Å. Its k-mesh is 3×3 for structures and 4×4 shifted for energies, which are extrapolated from a Gaussian smearing of 0.2 eV, and have a dipole correction. The slab's runs have no spin, and each state was tested for a magnet from one start in rev-vdW-DF2. Against rev-vdW-DF2's, lengths are +0.7% in RPBE, +0.6% in BEEF-vdW, -0.4% in r²SCAN+rVV10. A depth is measured from the surface that a ball of radius 4 Å traces as it rolls over the film's nuclei. An atom is on the face where that is negative, shallow down to 2.15 Å, and deep from there to 4.3 Å.", "search": "PET-MAD relaxed 224 starts of the atom, on the face and under it, and found 14 minima that leave the other atoms on their sites. DFT relaxed the lowest few of each zone, and also started in up to three shallow holes where PET-MAD has no minimum. A zone's state is the lowest that ended there. Any structure in which whole planes of the film had slid was set aside, even if lower, since these values are for the unfaulted film. PET-MAD then tried 96 bands between near minima, and 48 pushes of the atom. A top is the highest saddle that DFT converged on the lowest route that was found between two states, and was followed down on both sides. A route may begin at any site on the face whose depth is less than −0.8 Å, since moves along the face are taken to be easier. A lower state or route may exist, and a hop this near the face needn't have the bulk's barrier. Last, as a test, each buried state with a film atom over 0.6 Å off its clean site was shaken at random, by about 0.08 Å an atom, and relaxed again. One such shake can miss an unstable state.", "known_errors": ["Our check against measurements, mostly quoted ones, had only lone atoms in pure metals, with no halogen and only two on a lattice site. It added the interstitials' zero-point energies. For the deepest H's energy against the enthalpy of solution in the bulk, in 14 cases (H), rev-vdW-DF2 was off by a mean 0.11 eV (24% of their mean size), and by 21% in the changes between them, which met our mark. The first figure is 42% in RPBE, 52% in BEEF-vdW and 23% in r²SCAN+rVV10. For the face's state against the deepest, beside the enthalpy of segregation, in 15 cases (C, S, Si and H), rev-vdW-DF2 was off by a mean 0.29 eV (23% of their mean size), and by 56% in the changes between them, which missed our mark. The first figure is 25% in RPBE, 25% in BEEF-vdW and 30% in r²SCAN+rVV10. Those on a lattice site were off by 0.70 eV (50%) and 0.75 eV (79%), against measurements that we had marked beforehand as weak.", "For the barriers against measured ones, most of which are of diffusion in the bulk and were set beside the inner hop's, in 15 cases (C, H, N and O), rev-vdW-DF2 was off by a mean 0.24 eV (18% of their mean size), and by 34% in the changes between them, which missed our mark. The first figure is 17% in RPBE, 19% in BEEF-vdW and 19% in r²SCAN+rVV10.", "In random samples, the differences between a case's states and tops moved by a mean 0.01 eV (1% of their mean size) and at most 0.10 eV, in 174 cases, with two more k-points each way in rev-vdW-DF2. Lone atoms' formation energies then moved by a mean 0.01 eV (1% of their mean size) and at most 0.14 eV, in 171 cases. The Bader charges' grid wasn't tested.", "Our DFT code, a second code with its own datasets, differed on the energies between states and tops by a mean 0.02 eV (1% of their mean size) and at most 0.14 eV, in 122 cases, and in r²SCAN+rVV10 by a mean 0.02 eV (1% of their mean size) and at most 0.15 eV, in 122 cases. It didn't repeat the formation energies.", "On lattice sites, a larger slab moved those differences in rev-vdW-DF2 by a mean 0.11 eV (13% of their mean size) and at most 0.53 eV, in 18 cases, and the formation energies by a mean 0.09 eV (5% of their mean size) and at most 0.59 eV, in 20 cases.", "Between the atoms, a larger slab moved those differences in rev-vdW-DF2 by a mean 0.08 eV (4% of their mean size) and at most 0.37 eV, in 9 cases, and the formation energies by a mean 0.05 eV (4% of their mean size) and at most 0.20 eV, in 9 cases.", "With three times the starts, on the same potential, 1 of 119 states and 1 of 15 tops were new or over 0.05 eV lower."], "states": {"on the face": {"formation_energy_eV": {"from": "HF less ½ H2, in the gas", "rev-vdW-DF2": -0.44, "RPBE": -0.18, "BEEF-vdW": -0.36, "r²SCAN+rVV10": -0.58, "range": "0.40 eV, 103% of their mean size", "signs": "agree"}, "in_rev-vdW-DF2": {"depth_Å": -1.86, "height_over_the_clean_face's_outermost_atoms_Å": 1.61, "nearest_neighbours_Å": {"Ir": [2.14, 2.14]}, "bader_charge_e": -0.57, "largest_move_of_a_film_atom_Å": 0.06, "strain_energy_of_the_film_without_its_guests_on_the_structures_mesh_eV": 0.09, "wavenumbers_cm-1": "99 203 382", "it_and_its_neighbours_Å": "F 0.00 0.00 1.61; Ir -1.12 -0.90 0.03; Ir 0.66 1.28 0.03"}}, "shallow": {"formation_energy_eV": {"from": "HF less ½ H2, in the gas", "rev-vdW-DF2": 4.61, "RPBE": 4.99, "BEEF-vdW": 4.6, "r²SCAN+rVV10": 4.62, "range": "0.39 eV, 8% of their mean size", "signs": "agree"}, "energy_over_that_on_the_face_eV": {"rev-vdW-DF2": 5.05, "RPBE": 5.17, "BEEF-vdW": 4.97, "r²SCAN+rVV10": 5.21, "range": "0.24 eV, 5% of their mean size", "signs": "agree"}, "in_rev-vdW-DF2": {"depth_Å": 1.63, "height_over_the_clean_face's_outermost_atoms_Å": -1.97, "nearest_neighbours_Å": {"Ir": [2.06, 2.34, 2.34, 2.45]}, "bader_charge_e": -0.61, "largest_move_of_a_film_atom_Å": 1.48, "strain_energy_of_the_film_without_its_guests_on_the_structures_mesh_eV": 2.05, "wavenumbers_cm-1": "208 215 279", "it_and_its_neighbours_Å": "F 0.00 0.00 -1.97; Ir 0.15 -0.13 0.09; Ir 0.82 1.15 -3.83; Ir -0.97 -1.04 -3.83; Ir 1.70 -1.40 -3.06"}}, "deep": {"formation_energy_eV": {"from": "HF less ½ H2, in the gas", "rev-vdW-DF2": 6.6, "RPBE": 6.86, "BEEF-vdW": 6.51, "r²SCAN+rVV10": 6.51, "range": "0.35 eV, 5% of their mean size", "signs": "agree"}, "energy_over_that_on_the_face_eV": {"rev-vdW-DF2": 7.03, "RPBE": 7.04, "BEEF-vdW": 6.87, "r²SCAN+rVV10": 7.09, "range": "0.22 eV, 3% of their mean size", "signs": "agree"}, "in_rev-vdW-DF2": {"depth_Å": 2.42, "height_over_the_clean_face's_outermost_atoms_Å": -2.96, "nearest_neighbours_Å": {"Ir": [2.01, 2.04, 2.04, 2.08]}, "bader_charge_e": -0.61, "largest_move_of_a_film_atom_Å": 0.44, "strain_energy_of_the_film_without_its_guests_on_the_structures_mesh_eV": 3.62, "wavenumbers_cm-1": "394 413 487", "it_and_its_neighbours_Å": "F 0.00 0.00 -2.96; Ir 0.46 -0.37 -4.88; Ir -0.50 -1.68 -1.92; Ir 1.55 0.83 -1.92; Ir -1.61 1.31 -2.95"}}}, "doubts": ["Some of these results are doubtful; see the notes after them."], "notes_on_the_results": {"doubts": ["The shallow state has one of the film's atoms 1.5 Å off its site, so its energy includes that rearrangement.", "The shallow state isn't the lowest that was found. A structure with one of the film's atoms moved by over 1.5 Å lies 0.28 eV lower, in rev-vdW-DF2 on the structures' mesh, and such structures weren't sought for themselves.", "The deep state isn't the lowest that was found. A structure with one of the film's atoms moved by over 1.5 Å lies 1.12 eV lower, in rev-vdW-DF2 on the structures' mesh, and such structures weren't sought for themselves.", "The top before the deep state has a minimum on its outer side that lies 0.28 eV under that side's state, so the barrier from there is that much higher."]}, "run_times": ["rev-vdW-DF2 single points on a crystal at several volumes in VASP (1 atoms): 359 s on 16 vCPUs (AMD EPYC).", "RPBE single points on a crystal at several volumes in VASP (1 atoms): 35 s on 16 vCPUs (AMD EPYC).", "BEEF-vdW single points on a crystal at several volumes in VASP (1 atoms): 226 s on 16 vCPUs (Intel Xeon).", "r²SCAN+rVV10 single points on a crystal at several volumes in VASP (1 atoms): 80 s on 16 vCPUs (AMD EPYC).", "a search with the learned potential PET-MAD, 6 runs (56 to 57 atoms): 15 to 7,168 s each on 16 vCPUs (AMD EPYC, Intel Xeon).", "rev-vdW-DF2 relaxation of a slab in VASP, with the learned potential PET-MAD choosing the steps, 14 runs (56 to 57 atoms): 417 to 4,726 s each on 16 vCPUs (AMD EPYC, Intel Xeon).", "rev-vdW-DF2 single point on a slab in VASP, with Bader's charges by critic2, 8 runs (56 to 57 atoms): 527 to 788 s each on 16 vCPUs (AMD EPYC, Intel Xeon).", "RPBE, BEEF-vdW and r²SCAN+rVV10 single points on a slab in VASP, 6 runs (56 to 57 atoms): 2,481 to 4,046 s each on 16 vCPUs (AMD EPYC).", "rev-vdW-DF2 test for spin in VASP (56 atoms): 1,859 s on 16 vCPUs (AMD EPYC).", "rev-vdW-DF2 test for spin, force constants of a guest, and single point without it in VASP, 5 runs (57 atoms): 2,086 to 3,603 s each on 16 vCPUs (AMD EPYC, Intel Xeon).", "rev-vdW-DF2 search for a saddle in VASP, with the learned potential PET-MAD choosing the steps, 7 runs (57 atoms): 1,795 to 3,993 s each on 16 vCPUs (AMD EPYC, Intel Xeon).", "rev-vdW-DF2 relaxations from a saddle's two sides in VASP, with the learned potential PET-MAD choosing the steps, 2 runs (57 atoms): 3,890 to 4,124 s each on 16 vCPUs (Intel Xeon).", "rev-vdW-DF2 band between two minima in VASP, with the learned potential PET-MAD choosing the steps (57 atoms): 20,082 s on 32 vCPUs (AMD EPYC).", "rev-vdW-DF2 relaxation of a molecule, and its single points in four functionals, in VASP, 2 runs (2 atoms): 132 to 278 s each on 16 vCPUs (AMD EPYC, Intel Xeon)."]}